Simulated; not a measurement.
{"formula": "VCoGa", "space_group": "P6_3/mmc", "property": "optical response and colour of a metal", "method": {"name": "r²SCAN", "program": "dft", "known_error": "In our tests on 21 metals, its reflectance near 633 nm missed the measured one by 4 percentage points in the median, but by 19 to 28 in copper, TiN and AuAl₂, and in an earlier test by 38 in VN."}, "notes": ["The spectrum is that of independent particles, without local fields or spin–orbit coupling. The free electrons' damping isn't calculated, but taken as 0.1 eV. The transitions between bands are smeared by 0.1 eV, and their lifetimes, which would smooth peaks and dips, are left out.", "A reflectance is a flat surface's at normal incidence, and the colour is that of its mirror reflection in daylight. They and ε are means over polarisations. The film is free-standing and has that mean ε, and the sunlight is AM1.5G. The sphere is far smaller than the wavelength, and a value for a range is a mean over photon energy.", "These are the figures of the magnetic order that is given, and can change much with that order. The plasma energy and colour can be far off if the moments are false.", "The lowest plasmon is taken as the first energy at which ε₁ rises through zero with an ε₂ under 2, or under 5 if that zero is sharp. The strongest peak of energy loss can lie far higher. Over 8 eV ε₁ often grazes zero, so the plasmon can be many eV wide, and another zero could have counted. Its energy hasn't been tested against measurement.", "The remaining notes are on the crystal's structure and ground state.", "r²SCAN puts the magnetic metals Cr, Fe and Co too low in energy beside many of their compounds, so one that has been made can seem unstable, most of all where that element is among its competing phases."], "caution": "The crystal's structure or ground state is in some doubt; see the notes after the results.", "values": {"unscreened_plasma_energy_of_free_electrons_eV": 3.5, "least_unscreened_plasma_energy_over_polarisations_eV": 3.41, "polarisation_of_plasmon_and_onset": "none, as they are those of the mean ε", "lowest_plasmon_eV": 19.5, "interband_onset_eV": null, "reflectance_percent": {"450 nm": 49, "550 nm": 61, "633 nm": 67, "650 nm": 67}, "permittivity_at_633_nm": {"ε1": -11, "ε2": 22}, "interband_ε2": {"0.5 eV": 60, "0.75 eV": 72, "1 eV": 56, "1.25 eV": 42, "1.5 eV": 37, "2 eV": 21, "3 eV": 13, "5 eV": 8.2}, "plasmonic_quality_−ε1/ε2_at_633_nm": 0.48, "colour_CIELAB": {"L*": 82, "a*": 2, "b*": 11, "C*": 11}, "sunlight_absorbed_by_an_opaque_piece_percent": 38, "daylight_through_a_10_nm_film_percent": 26, "width_of_hyperbolic_range_eV": 0.0, "absorption_of_a_small_sphere_in_water_um2_per_um3": {"400 to 700 nm": 16, "700 to 1350 nm": 3.6}, "mean_interband_ε2_from_800_to_2500_nm": 53}, "structure": {"cell": {"a": 4.148, "c": 4.918}, "sites": [["V", "2a", 0, 0, 0], ["Co", "2c", "1/3", "2/3", 0.25], ["Ga", "2d", "1/3", "2/3", 0.75]], "relaxed_in": "r²SCAN", "starting_structure": "a calculated one from the Alexandria database"}, "ground_state": {"method": "r²SCAN", "program": "dft", "energy_above_hull_meV_per_atom": 113, "magnetic_order": "antiferromagnetic", "kind_of_order_is_decided_in_this_method": false}, "notes_on_the_results": {"notes": ["The free electrons' plasma energy is 3.50 eV (3.4 across c and 3.7 along c). The mean ε₁ first rises through zero at 0.55 eV, but with an ε₂ of 64 that is too damped to count as a plasmon. The lowest zero that is sharp, or has little loss, is the plasmon at 19.50 eV. By axis, the lowest plasmons are: none under 8 eV (a zero at 0.47 eV is too damped) across c and 6.67 eV (a zero at 0.22 eV is too damped) along c.", "Up to 8 eV, the mean ε₂ of the transitions between bands has a local peak of 16 at 3.8 eV. It is already over 1 at 0.3 eV, the lowest energy that is looked at, so no onset is given. A clear window, in which it stays under 1 just above the plasmon, is looked for only where the plasmon lies under 5 eV.", "At 633 nm, by axis, ε is −3.0 + 25i across c and −26 + 16i along c. Depending on the polarisation, it reflects 59% across c and 82% along c, a contrast of 23 points.", "The absorption of a small sphere of it in water has no strong, clear peak between 0.5 and 5 eV, but rises to 56 μm² per μm³ by 5 eV. The sphere's plasmon needs ε₁ near −3.5 and a small ε₂.", "From 4.95 eV to 6.43 eV, ε₁ is negative for one polarisation and positive for another, and that is the widest of several such stretches. But to count as hyperbolic it has to be larger in size than ε₂ in both, and no such range is 0.05 eV wide. Within that stretch it comes nearest at 6.16 eV, where ε is 1.6 + 7.7i across c and −3.1 + 5.8i along c.", "The remaining notes are on the crystal's structure and ground state.", "The magnetic order is undecided, since the lowest states are too close to rank with confidence. DFT often gives a metal weak moments that the real one lacks, so this one's may not be real."]}, "run_times": {"this_property": ["r²SCAN single point with independent-particle optics (6 atoms, 1,440 k-points, 90 bands, k·p interpolation between the k-points, spin-polarised): 2.7 min on 4 vCPUs (AMD EPYC)."]}}